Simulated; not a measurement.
{"formula": "W2C", "space_group": "Pbcn", "property": "surface energy and work function", "of": {"face": "(1 1 1)", "termination": "W, with W at 0.52 Å, W at 0.78 Å and 2 C at 1.00 Å beneath it as cut"}, "method": {"name": "r²SCAN on a slab", "program": "dft", "known_error": "In our r²SCAN tests, work functions were 0.2 eV too low on average and up to 0.7 (37 faces of 16 crystals), and five elements' mean surface energies within 21% of measurement; compounds' are untested."}, "notes": ["The surface stress is rough: in our test on one face of a metal, it went from 0.8 to 1.9 N/m with the mesh and the thickness.", "The cut breaks 48.7 W–W (2.88 to 3.04 Å) and 12.2 W–C (2.10 to 2.12 Å) bonds per nm², for the two new faces together.", "The slab is bare and stoichiometric. A learned potential (PET-OMat) chose its cut and starting positions, from which r²SCAN relaxed it. A reconstruction may have been missed, and no other thickness was tried.", "The values leave out spin–orbit coupling."], "values": {"surface_energy_J_per_m2": 2.82, "work_function_eV": 4.17, "tensile_surface_stress_averaged_over_directions_N_per_m": 2.5, "outer_atoms_move_out_from_slab_middle_A": {"W": -0.28}}, "measured": ["Measured on W2C (phase not stated): work function 4.58 eV (Richardson value, A = 190 A/cm2K2, thermionic emission).", "Measured on W2C (phase not stated): work function 4.58 eV (thermionic emission)."], "structure": {"cell": {"a": 4.717, "b": 6.081, "c": 5.205}, "sites": [["W", "8d", 0.2443, 0.1236, 0.081], ["C", "4c", 0, 0.379, 0.25]], "relaxed_in": "r²SCAN", "starting_structure": "a calculated one from the Materials Project", "slab": {"atoms": 48, "thickness_A": 12.1, "surface_cell": {"a": 7.02, "b": 7.7, "gamma": 65.7}}}, "ground_state": {"method": "r²SCAN", "program": "dft", "energy_above_hull_meV_per_atom": 110, "magnetic_order": "none"}, "run_times": {"this_property": ["The learned potential PET-OMat, screening and relaxations of candidate slabs, 3 runs (at most 112 atoms): from 42 s (1 face) to 3.3 min (14 faces) on 16 vCPUs, summing to 4.8 min.", "r²SCAN relaxation in a fixed cell, 6 runs (cell with vacuum): from 56 s (24 atoms, 56 k-points, 5 steps) to 12 min (48 atoms, 30 k-points, 7 steps) on 16 vCPUs (AMD EPYC), summing to 33 min.", "r²SCAN single point, 11 runs: from 10 s (12 atoms, 1,452 k-points) to 1.8 min (48 atoms, 54 k-points, cell with vacuum) on 16 vCPUs, summing to 8.1 min.", "Together these used 12 vCPU-hours.", "These runs were for 6 cuts of its faces together."]}}